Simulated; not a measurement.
{"formula": "Cr4ZnGeN2", "space_group": "P-6m2", "property": "a calculation that gave no result", "of": {"calculation": "magnetocrystalline anisotropy", "settings": {"functional": "r2SCAN", "self-consistent": false}}, "method": {"name": "magnetocrystalline anisotropy, for the crystal as relaxed in r²SCAN", "program": "dft"}, "notes": ["The remaining notes are on the crystal's structure and ground state.", "r²SCAN can give a metal moments that are too large, or that the real one lacks, and can choose the wrong order."], "caution": "The crystal's structure or ground state is in some doubt; see the notes after the results.", "structure": {"cell": {"a": 2.901, "c": 12.865}, "sites": [["Cr", "2g", 0, 0, 0.3465], ["Cr", "2h", "1/3", "2/3", 0.1671], ["Zn", "1a", 0, 0, 0], ["Ge", "1d", "1/3", "2/3", 0.5], ["N", "2i", "2/3", "1/3", 0.255]], "relaxed_in": "r²SCAN", "starting_structure": "a calculated one from the Open Quantum Materials Database"}, "ground_state": {"method": "r²SCAN", "program": "dft", "energy_above_hull_meV_per_atom": 102, "magnetic_order": "antiferromagnetic"}, "notes_on_the_results": {"notes": ["The anisotropy is not settled, since the spins' response to spin–orbit coupling comes out unstable. An unstable response may be the method's fault, or the calculated collinear order may be no minimum.", "The remaining notes are on the crystal's structure and ground state.", "In its magnetic order, a distortion strains the crystal by up to 2.3% and shifts atoms by up to 0.10 Å, which is averaged out in the structure that is given."]}, "run_times": {"this_calculation": ["r²SCAN single point with force-theorem magnetic anisotropy, stopped by an error, 3 runs (16 atoms, 294 k-points, spin-polarised): 81 s to 2.0 min each on 16 vCPUs, summing to 5.0 min."]}}